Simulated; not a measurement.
{"formula": "Rb2LaCeTe4", "space_group": "P2/m", "property": "refractive index and optical absorption", "method": {"name": "r²SCAN+rVV10 by independent particles, moved to HSE06's gap, without excitons, local fields, phonons or spin–orbit coupling", "program": "dft", "known_error": "We have no test on magnets, and in our tests on 54 other crystals with direct gaps over 1.2 eV, it missed the refractive index measured below the gap by 3% on average."}, "notes": ["Spin–orbit coupling, which is left out, splits a partly filled f shell, and may change the gap and this spectrum markedly.", "The onsets share the error of HSE06's gap. We have no test on such magnets, and in our tests on 44 magnetic insulators of 3d metals HSE06 missed the measured gap by 0.7 eV on average.", "The remaining notes are on the crystal's structure and ground state.", "r²SCAN leaves the 4f electron of trivalent Ce at the Fermi level, which can make an insulator a metal. A partly filled 4f shell has several states in r²SCAN, and a calculation can end in one that is up to 0.1 eV per atom above the lowest.", "r²SCAN+rVV10 can choose the wrong magnetic order, or give one to a crystal that really has none."], "caution": "The crystal's structure or ground state is in some doubt; see the notes after the results.", "values": {"refractive_index_at_long_wavelengths": 2.28, "electronic_permittivity": 5.18, "refractive_index_at_589_nm": 2.42, "refractive_index_at_589_nm_by_polarisation": {"perpendicular to the ab plane": 2.31, "along b": 2.48, "along a": 2.48}, "birefringence_at_long_wavelengths": 0.125, "birefringence_at_589_nm": 0.174, "abbe_number": null, "onset_of_direct_absorption_at_1_per_μm_eV": 3.25, "onset_above_band_gap_eV": 1.0, "onset_of_direct_absorption_at_10_per_μm_eV": 3.68, "direct_absorption_at_589_nm_per_μm": 0, "efficiency_of_an_ideal_solar_cell_0.5_μm_thick_by_direct_absorption_percent": 5.0}, "structure": {"cell": {"a": 8.127, "b": 4.692, "c": 8.837, "beta": 107.84}, "sites": [["Rb", "1a", 0, 0, 0], ["Rb", "1e", 0.5, 0.5, 0], ["La", "1f", 0, 0.5, 0.5], ["Ce", "1g", 0.5, 0, 0.5], ["Te", "2m", 0.2386, 0, 0.7096], ["Te", "2n", 0.2659, 0.5, 0.2915]], "relaxed_in": "r²SCAN+rVV10", "starting_structure": "a calculated one from the Alexandria database"}, "ground_state": {"method": "r²SCAN+rVV10", "program": "dft", "energy_above_hull_meV_per_atom": 0, "magnetic_order": "antiferromagnetic"}, "notes_on_the_results": {"notes": ["Every transition is moved up by 1.20 eV, which makes the least direct gap 2.25 eV, as in HSE06. That is also its band gap.", "The transition across r²SCAN+rVV10's least direct gap is forbidden or nearly so: its Kane energy 2|p|²/m is under 0.01 eV. The first transition at that point whose mean Kane energy is 1 eV or more lies 2.09 eV higher.", "Direct absorption that is under 1 per μm, but can still matter in a thick piece, begins at the least direct gap of 2.25 eV.", "Some polarisation reaches 1 per μm at 3.17 eV, and at 3.37 eV all of them do, a spread of 0.20 eV. The first polarisation lies along b and the last perpendicular to the ab plane, 90° apart.", "Up to 9 eV, the mean ε₂, smoothed by 0.1 eV, has peaks of 8.3 at 4.2 eV and 8.8 at 6.6 eV.", "The mean index rises by 0.1318 from 656 to 486 nm, for an Abbe number of 10.8, which doesn't count, since the crystal absorbs at or near those wavelengths.", "Sunlight (AM1.5G) offers 9.7 mA/cm² above the band gap of 2.25 eV, of which a film 500 nm thick on a mirror, with no reflection at its front, absorbs 2.8. With only the radiative loss of a perfect absorber with that gap, a film's efficiency would be 5.0%. That is as uncertain as the absorption near the edge.", "The shift exceeds the gap that it corrects, so the strength of the absorption near the edge is uncertain. Where that absorption is strong, the index is uncertain too, even at long wavelengths. In a magnet one shift for all transitions is crude, and those within an ion's own shell, which colour many such crystals, are missing. If p, d or f levels of Te form a band edge, spin–orbit coupling mixes them, which can brighten a weak or forbidden transition, though not one that parity forbids, and can shrink the spread between polarisations. r²SCAN+rVV10 misplaces the f levels of La and Ce, so the transitions from or to them are unreliable.", "The remaining notes are on the crystal's structure and ground state.", "Beside the open 4f shell of trivalent Ce, the gap in r²SCAN+rVV10 usually opens at the 4f levels, and one of this size was typically a third of HSE06's in our tests."]}, "run_times": {"this_property": ["HSE06 single point with band energies (16 atoms, 12 k-points, bands at 8 k-points, spin-polarised): 12 min on 16 vCPUs (AMD EPYC).", "r²SCAN+rVV10 single point with independent-particle optics, 2 runs (16 atoms, 60 k-points, spin-polarised): 43 s (1 k-point for the optics, 77 empty bands) and 51 min (155 empty bands, k·p interpolation between the k-points) on 16 vCPUs.", "Together these used 17 vCPU-hours."]}}